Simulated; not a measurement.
{"formula": "C4H8AgNO2S", "space_group": "P2_12_12_1", "property": "spin–orbit splittings at the band edges", "method": {"name": "r²SCAN with spin–orbit coupling", "program": "dft", "known_error": "In our tests on 11 semiconductors with no atom heavier than tellurium, r²SCAN's split-off energies were typically 5% under the measured ones (in Carrier and Wei, arXiv:cond-mat/0403409), while its gaps are usually too narrow, and its spin splittings have had only one test against measurement (Sakano et al., arXiv:1205.3005)."}, "notes": ["The bands, and so the gap, were made self-consistent with spin–orbit coupling, with no atom moved.", "Coordinates of k are in the reciprocal axes of the conventional cell.", "The remaining notes are on the crystal's structure and ground state.", "r²SCAN+rVV10 puts Cu's and Ag's filled d levels too high, so such a compound's gap is typically 0.6 to 1.1 eV too narrow, and can close."], "values": {"r²SCAN_gap_without_the_coupling_eV": 3.8, "r²SCAN_gap_with_the_coupling_eV": 3.78, "valence_top_at": "Γ", "conduction_bottom_at": "near k = (0.03, 0.35, 0)", "valence_spin_splitting_meV": 0, "valence_spin_splitting_coefficient_α_eV_Å": "under 0.05", "conduction_spin_splitting_meV": 8}, "structure": {"cell": {"a": 5.01, "b": 5.61, "c": 22.752}, "sites": [["Ag", "4a", -0.0189, 0.1033, 0.3318], ["C", "4a", 0.0313, 0.9169, 0.9579], ["C", "4a", 0.0268, 0.0357, 0.6762], ["C", "4a", 0.1056, 0.3, 0.8425], ["C", "4a", 0.2036, 0.3337, 0.9056], ["O", "4a", 0.0956, 0.6791, 0.7921], ["O", "4a", 0.2389, 0.9339, 0.1552], ["N", "4a", 0.1764, 0.7712, 0.3037], ["H", "4a", 0.0405, 0.3975, 0.9332], ["H", "4a", 0.0831, 0.7673, 0.9863], ["H", "4a", 0.0488, 0.6613, 0.659], ["H", "4a", 0.038, 0.6378, 0.3027], ["H", "4a", 0.0688, 0.3501, 0.5813], ["H", "4a", 0.099, 0.5395, 0.5184], ["H", "4a", 0.134, 0.536, 0.4061], ["H", "4a", 0.2459, 0.2127, 0.7625], ["S", "4a", 0.162, 0.9307, 0.4404]], "relaxed_in": "r²SCAN+rVV10", "starting_structure": "a measured one from the Crystallography Open Database"}, "ground_state": {"method": "r²SCAN+rVV10", "program": "dft", "energy_above_hull_meV_per_atom": 172, "magnetic_order": "none"}, "notes_on_the_results": {"notes": ["Without the coupling, neither edge is a threefold level that lies clear of the other bands, so no split-off energy is given.", "Spins at the valence edge: the band's two branches lie within 1 meV of each other. Near Γ they have no splitting that is linear in k, or one with a coefficient under 0.05 eV Å. The fit gives about 0.021, which is too small to be resolved here.", "Spins at the conduction edge: the band's two branches lie 8.0 meV apart. The edge lies 0.175 Å⁻¹ from the zone-boundary point k = (0, 0.5, 0), where time reversal makes them meet, and 29 meV lower than the band there. That is more than the splitting, so the edge has been moved by something else, and no linear coefficient describes it."]}, "run_times": {"this_property": ["r²SCAN single point, 2 runs (68 atoms): 14 s (18 k-points) and 26 s (60 k-points) on 16 vCPUs (AMD EPYC).", "r²SCAN single point with band energies, 2 runs (68 atoms, 18 k-points): 32 s (bands at 25 k-points) and 42 s (bands at 59 k-points) on 16 vCPUs (AMD EPYC).", "r²SCAN+SOC single point with band energies (68 atoms, 18 k-points, with a search for the band edges over many further k-points): 3.1 min on 16 vCPUs (AMD EPYC).", "Together these used 81 vCPU-minutes."]}}